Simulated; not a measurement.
{"formula": "Rb4NaCe3Se8", "space_group": "R-3m", "property": "relaxed structure and formation energy", "method": {"name": "r²SCAN+rVV10", "program": "dft", "known_error": "On compounds with a large volume per atom in our tests, it missed measured formation enthalpies by 0.06 eV per atom and volumes by 1.7% on average. Its competing phases and elements may have used any of our builds. Put on one zero, their energies agreed within 0.13 meV per atom in nine of ten, but about one magnetic run in fifty ended in another state."}, "notes": ["A learned potential took the relaxation's first steps, and DFT finished it. No distortion of lower symmetry was looked for, except any that an order of spins or orbitals brings, so the crystal may be unstable against one.", "The hull is built from a list of measured and predicted phases of these elements, in the same method. Most of those were relaxed by a learned potential and then loosely by DFT, which in a few left the potential's cell as it was.", "The states at the Fermi level are averaged over about 0.1 eV.", "A label such as Rb1 counts that element's sites, in the structure's order.", "The formation energy is relative to bcc Rb, bcc Na, fcc Ce and trigonal Se.", "Our list of phases has no other structure of this formula, so none was compared.", "r²SCAN leaves the 4f electron of trivalent Ce at the Fermi level, which can make an insulator a metal. A partly filled 4f shell has several states in r²SCAN, and a calculation can end in one that is up to 0.1 eV per atom above the lowest.", "r²SCAN+rVV10 can give a metal moments that are too large, or that the real one lacks, and can choose the wrong order.", "The moment on Ce is the spin alone, without the orbital moment, which opposes the spin and is usually larger."], "caution": "Some of these results are doubtful; see the notes after them.", "structure": {"cell": {"a": 8.646, "c": 23.474}, "sites": [["Rb", "3a", 0, 0, 0], ["Rb", "9e", 0.5, 0, 0], ["Na", "3b", 0, 0, 0.5], ["Ce", "9d", 0.5, 0, 0.5], ["Se", "6c", 0, 0, 0.2338], ["Se", "18h", 0.159, 0.841, 0.1011]], "relaxed_in": "r²SCAN+rVV10", "before_relaxation": {"source": "a calculated one from the Alexandria database", "space_group": "R-3m", "cell": {"a": 8.765, "c": 23.72}, "sites": [["Rb", "3a", 0, 0, 0], ["Rb", "9e", 0.5, 0, 0], ["Na", "3b", 0, 0, 0.5], ["Ce", "9d", 0.5, 0, 0.5], ["Se", "6c", 0, 0, 0.2328], ["Se", "18h", 0.1576, 0.8424, 0.1019]]}}, "values": {"formation_energy_eV_per_atom": -1.774, "energy_above_hull_meV_per_atom": 16, "cohesive_energy_eV_per_atom": 4.22, "band_gap_eV": 0.0, "states_at_fermi_level_per_eV_per_atom": 0.93, "unenhanced_sommerfeld_coefficient_mJ_per_K2_per_mol_of_atoms": 2.18, "density_g_per_cm3": 4.64, "volume_Å3_per_atom": 31.66, "magnetic_order": "ferromagnetic", "kind_of_order_is_decided_in_this_method": false, "net_moment_μB_per_formula_unit": 1.0, "dimensions_of_bonding": 3, "is_polar": false, "nearest_neighbours_Å": {"Ce–Se": 2.89, "Na–Se": 3.03, "Rb–Se": 3.36}, "neighbours": {"Rb1": "6 Se at 3.36 Å [RbSe₆ octahedron, angles 76 to 104°]", "Rb2": "6 Se (2 at 3.42 and 4 at 3.49 Å) [RbSe₆ octahedron, angles 78 to 102°]", "Na": "6 Se at 3.03 Å [NaSe₆ octahedron, angles 84 to 96°]", "Ce": "6 Se (4 at 2.89 and 2 at 2.95 Å) [CeSe₆ octahedron, angles 84 to 96°]", "Se1": "3 Ce at 2.95 Å and 3 Rb at 3.42 Å", "Se2": "2 Ce at 2.89 Å, 1 Na at 3.03 Å and 3 Rb (1 at 3.36 and 2 at 3.49 Å)"}, "lowest_mixture_of_other_formulas": [{"formula": "Rb3NaCe2Se6", "space_group": "C2/m", "share_of_atoms": 0.75, "formation_energy_eV_per_atom": -1.715, "structure_is_from": "Alexandria"}, {"formula": "RbCeSe2", "space_group": "R-3m", "share_of_atoms": 0.25, "formation_energy_eV_per_atom": -2.017, "structure_is_from": "the Materials Project"}], "energy_above_that_mixture_meV_per_atom": 16}, "notes_on_the_results": {"notes": ["Through its 6 Se, Na shares edges with 6 Ce. Through its 6 Se, Ce shares edges with 2 Na and 4 Ce. That count leaves out Rb.", "The magnetic order is undecided, since the lowest states are too close to rank with confidence.", "Any gap is under 0.05 eV. Its Fermi level lies less than 0.1 eV above a gap of about 0.7 eV, with 1 electron between them for every 16 atoms, and less than 0.1 eV below a gap of about 0.4 eV, with 2 holes between them for every 16 atoms."]}, "run_times": {"relaxation_and_ground_state": ["The learned potential PET-MAD, first guess at the structure, which DFT may not use (16 atoms): 13 s on 4 vCPUs (AMD EPYC).", "r²SCAN+rVV10 single point (16 atoms, 25 k-points, spin-polarised): 5.3 min on 4 vCPUs (Intel Xeon).", "r²SCAN+rVV10 single point, 3 runs (16 atoms, spin-polarised): from 57 s (4×4×4 k-mesh, light settings) to 7.4 min (448 k-points) on 16 vCPUs (Intel Xeon), summing to 14 min.", "r²SCAN+rVV10 relaxation (16 atoms, 108 k-points, spin-polarised, 5 steps): 30 s on 16 vCPUs (Intel Xeon).", "r²SCAN+rVV10 single point (16 atoms, 4×4×4 k-mesh, light settings): 28 s on 4 vCPUs (Intel Xeon).", "r²SCAN+rVV10 single point, 5 runs (spin-polarised): from 22 s (32 atoms, 32 k-points, light settings) to 6.6 min (16 atoms, 8×8×8 k-mesh) on 16 vCPUs (Intel Xeon), summing to 12 min.", "r²SCAN+rVV10 single point with band energies, 3 runs (16 atoms, 8×8×8 k-mesh, spin-polarised): from 5.8 min (bands at 61 k-points) to 12 min (bands at 33 k-points) on 16 vCPUs (Intel Xeon), summing to 26 min.", "Together these used 14 vCPU-hours."]}}